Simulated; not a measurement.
{"formula": "Nb2CoAl3", "space_group": "P6_3/mmc", "property": "altermagnetism and spin splitting", "method": {"name": "r²SCAN", "program": "dft", "known_error": "Its classing of a given order agreed with a second analysis for all 137 antiferromagnets in our tests, and r²SCAN overstated the largest splitting by 40% in the one metal that we set against photoemission (Yang et al., arXiv:2405.12575)."}, "notes": ["In the calculated order, spins are opposed in all of the Co–Co pairs at 3.91 Å and in none at 5.12 Å. The real crystal's pattern can be another.", "The remaining notes are on the crystal's structure and ground state.", "r²SCAN can give a metal moments that are too large, or that the real one lacks, and can choose the wrong order."], "caution": "The crystal's structure or ground state is in some doubt; see the notes after the results.", "values": {"is_altermagnet": true, "largest_spin_moment_within_a_sphere_μB": 1.01, "wave_type": "g", "mean_splitting_in_the_top_1_eV_of_filled_states_eV": 0.035, "mean_splitting_in_the_bottom_1_eV_of_empty_states_eV": 0.045, "largest_splitting_in_those_filled_states_eV": 0.463, "largest_spin_polarisation_of_a_current_percent": 0, "is_clearly_below_other_sorts_of_order": false, "best_other_order_less_best_altermagnet_meV_per_magnetic_atom": 2.4}, "structure": {"cell": {"a": 5.117, "c": 7.821}, "sites": [["Nb", "4f", "1/3", "2/3", 0.0695], ["Co", "2a", 0, 0, 0], ["Al", "6h", 0.833, 0.666, 0.25]], "relaxed_in": "r²SCAN", "starting_structure": "a calculated one from the Open Quantum Materials Database"}, "ground_state": {"method": "r²SCAN", "program": "dft", "energy_above_hull_meV_per_atom": 0, "magnetic_order": "antiferromagnetic", "kind_of_order_is_decided_in_this_method": false}, "notes_on_the_results": {"notes": ["It is an altermagnet, of g-wave type. No translation or inversion takes one spin's atoms to the other's, but a sixfold screw rotation does. So the two spins' bands are split, with a sign that changes across four surfaces through Γ. Of the orders that were searched, the best that isn't an altermagnet lies within 4 meV per Co of it, which is too close to rank. That compares the best order of each sort on the structure and k-points of the search's rougher runs, and so leaves out what each gains by relaxing. An order that alternates from cell to cell is no altermagnet. For each of the 3 distinct ways to double the cell, the one that is most like this order was also run, with no atom moved from this order's own relaxed structure. The lowest of those, which alternates across the (001) planes, lies within 4 meV per Co of it, which is too close to rank. The energy that is given for the best other order counts the lowest of the doubled cells too.", "The splittings leave out spin–orbit coupling, and are between each band and the same band of the other spin at its k-point. A mean splitting is over a mesh of 1,009 k-points that is skewed to keep off the planes where symmetry allows no splitting. The largest splitting found in the top 1 eV of the filled states is 0.46 eV, between −0.02 and +0.44 eV from the Fermi level, at a point near k = (0.42, 0.02, 0.36). Bands are paired in order of energy, which understates a splitting where they cross. By its symmetry, a current is unpolarised in every direction. Here k is in the reciprocal axes of the conventional cell.", "The remaining notes are on the crystal's structure and ground state.", "The magnetic order is undecided, since the lowest states are too close to rank with confidence."]}, "run_times": {"this_property": ["r²SCAN single point with band energies (12 atoms, 700 k-points, bands at 504 k-points, spin-polarised): 35 s on 16 vCPUs (AMD EPYC).", "r²SCAN single point, 5 runs (spin-polarised): from 13 s (12 atoms, 8×8×8 k-mesh) to 39 s (24 atoms, 256 k-points) on 16 vCPUs (AMD EPYC), summing to 2.2 min.", "Together these used 45 vCPU-minutes."]}}